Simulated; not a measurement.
{"formula": "Cr2Co3Ir3", "space_group": "P-6m2", "property": "plasma frequency and Fermi velocity", "method": {"name": "r²SCAN", "program": "The DFT code and BoltzTraP2 26.3.1", "known_error": "In our tests on 28 metals, its plasma frequencies missed the measured ones by 13% in the median and were mostly too high, most of all in the magnets Fe and FeSn, at 1.7 and 2.6 times the measured."}, "notes": ["BoltzTraP2 interpolated the bands from 396 irreducible k-points. The sums over the Fermi surface are at 300 K, without spin–orbit coupling. The plasma frequency is Drude's, unscreened. All electrons are taken to have one mean free path λ, which isn't calculated. Correlations that make electrons heavier are left out.", "These are the figures of the magnetic order that is given, and can change much with that order.", "The remaining notes are on the crystal's structure and ground state.", "r²SCAN puts the magnetic metals Cr, Fe and Co too low in energy beside many of their compounds, so one that has been made can seem unstable, most of all where that element is among its competing phases.", "r²SCAN can give a metal moments that are too large, or that the real one lacks, and can choose the wrong order."], "values": {"plasma_frequency_eV": 3.97, "rms_fermi_velocity_1e5_m_per_s": 3.33, "resistivity_times_mean_free_path_1e-16_ohm_m2": 11.7, "lowest_plasma_frequency_eV": 3.96, "highest_plasma_frequency_eV": 3.99, "resistivity_times_mean_free_path_along_best_axis_1e-16_ohm_m2": 10.6, "resistivity_times_mean_free_path_along_worst_axis_1e-16_ohm_m2": 12.3, "spin_polarisation_of_current_percent": -19}, "structure": {"cell": {"a": 5.327, "c": 4.167}, "sites": [["Cr", "1a", 0, 0, 0], ["Cr", "1d", "1/3", "2/3", 0.5], ["Co", "3j", 0.5008, 0.4992, 0], ["Ir", "3k", 0.8315, 0.1685, 0.5]], "relaxed_in": "r²SCAN", "starting_structure": "a calculated one from the Open Quantum Materials Database"}, "ground_state": {"method": "r²SCAN", "program": "dft", "energy_above_hull_meV_per_atom": 73, "magnetic_order": "ferrimagnetic"}, "notes_on_the_results": {"notes": ["The plasma frequency is 3.96 eV in the ab plane and 3.99 along c, with a root mean square of 3.97.", "The resistivity times λ is 12.3 × 10⁻¹⁶ Ω m² in the ab plane and 10.6 along c, with a harmonic mean of 11.7.", "The mean plasma frequency is 2.53 eV for the majority spin and 3.06 eV for the minority spin, which add in squares. In these sums the two spins have 0.19 and 0.51 states per eV and atom, with root-mean-square velocities of 4.07 and 3.01 × 10⁵ m/s. With one relaxation time, the current's spin polarisation is 19%, in favour of the minority spin."]}, "run_times": {"this_property": ["r²SCAN single point with band energies, 5 runs (8 atoms, 1,200 k-points, spin-polarised): from 16 s (bands at 72 k-points) to 50 s (bands at 320 k-points) on 16 vCPUs, summing to 2.5 min.", "BoltzTraP2, band interpolation and Boltzmann transport, 3 runs (8 atoms, 18 bands): from 12 s (72 irreducible k-points) to 14 s (396 irreducible k-points) on 4 vCPUs (AMD EPYC), summing to 39 s.", "Together these used 43 vCPU-minutes."]}}